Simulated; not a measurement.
{"formula": "CrMn2Ru3", "space_group": "C2/c", "property": "magnetic ground state among collinear orders", "method": {"name": "r²SCAN", "program": "dft", "known_error": "On metals of V to Ni other than oxides and halides in our tests, it told rightly whether a magnet has a net moment or is an antiferromagnet in 82 of 96, made strong magnets' net moments 14% too large on average, and gave moments to 13 of 22 that have no magnetic order. Its competing phases and elements may have used any of our builds. Put on one zero, their energies agreed within 0.13 meV per atom in nine of ten, but about one magnetic run in fifty ended in another state."}, "notes": ["The moments are spins alone, and a site's is that within a sphere whose radius is about 0.4 of its atom's shortest bond.", "A label such as Ru1 counts that element's sites, in the structure's order.", "r²SCAN puts the magnetic metals Cr, Fe and Co too low in energy beside many of their compounds, so one that has been made can seem unstable, most of all where that element is among its competing phases.", "Plain r²SCAN's moments in the antiferromagnetic metals that we tested were about right where the measured ones are large, but 1 to 2 μB too high where those are about 2 μB or less. Plain r²SCAN also gives moments, small or large, to many metals that have no magnetic order.", "r²SCAN's large moments on Mn made several metals' volumes over 5% too large in our tests."], "caution": "Some of these results are doubtful; see the notes after them.", "structure": {"cell": {"a": 13.351, "b": 5.34, "c": 4.658, "beta": 103.17}, "sites": [["Cr", "4e", 0, 0.1324, 0.25], ["Mn", "8f", 0.1674, 0.378, 0.534], ["Ru", "4e", 0, 0.631, 0.25], ["Ru", "8f", 0.1665, 0.1231, 0.022]], "relaxed_in": "r²SCAN", "starting_structure": "a calculated one from the Alexandria database"}, "values": {"magnetic_order": "antiferromagnetic", "kind_of_order_is_decided_in_this_method": true, "net_moment_μB_per_formula_unit": 0.0, "site_moments_μB": {"Cr": [2.71, -2.71], "Mn": [3.45, -3.45], "Ru1": [0.05, -0.05], "Ru2": [0.07, -0.07]}, "list_of_orders": [{"order": "spins opposed in all of the Cr–Mn pairs at 2.66 Å, all of the Mn–Mn pairs at 2.71 Å and none at 2.77 Å", "energy_meV_per_magnetic_atom": -27}, {"order": "the ground state's order (spins opposed in all of the Cr–Mn pairs at 2.66 Å, all of the Mn–Mn pairs at 2.71 Å and all at 2.77 Å)", "energy_meV_per_magnetic_atom": -25}, {"order": "spins opposed in half of the Cr–Mn pairs at 2.66 Å, all of the Mn–Mn pairs at 2.71 Å and all at 2.77 Å", "energy_meV_per_magnetic_atom": -17.6}, {"order": "Cr opposed to Mn (spins opposed in all of the Cr–Mn pairs at 2.66 Å, none of the Mn–Mn pairs at 2.71 Å and none at 2.77 Å)", "energy_meV_per_magnetic_atom": 0}]}, "ground_state": {"method": "r²SCAN", "program": "dft", "energy_above_hull_meV_per_atom": 126}, "notes_on_the_results": {"notes": ["By their coarse meshes of k-points, the list's energies can be several meV off.", "Spins are opposed in all of the Cr–Mn pairs at 2.67 Å and in all of the Mn–Mn pairs at 2.67 Å. The spins form alternating (010) layers, 1.4 Å apart.", "This is the lowest state found from 18 collinear starts. The list's distances and energies, per Cr or Mn atom, are from rougher runs with fewer k-points, on the structure relaxed from parallel spins. With the two compared states relaxed and with the full k-points, this state lies 68 meV per Cr or Mn atom below the state that parallel spins led to. The order that is lowest in the list ends 6.0 meV per Cr or Mn atom above this one. Some spins of a parallel start turned over by themselves, so there is no relaxed parallel state to compare with. The list leaves out further states, from +2.7 up.", "This order ends lower than in the list, after a relaxation that strains the crystal by up to 1.9% and shifts atoms by up to 0.11 Å."]}}